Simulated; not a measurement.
{"formula": "Ba5Al5Pb", "space_group": "P-6m2", "property": "shifts of the vibrations at Γ with pressure", "method": {"name": "harmonic modes at Γ, from force constants by perturbation theory in r²SCAN, in cells with 2% less and more volume, with the shape and atoms relaxed", "program": "The DFT code, with our own scripts for the modes and their slopes", "known_error": "In our only test on a metal, Sb, the slope was nearly twice the measured one, while in 14 insulators without moments, half of 62 measured slopes, all under 10 cm⁻¹ per GPa, were met within 0.4."}, "notes": ["A Grüneisen parameter is −d ln ν/d ln V, and a slope is that times the frequency over the bulk modulus, both at zero pressure and 0 K.", "Under 50 cm⁻¹ neither a Grüneisen parameter nor a slope counts as a value, since a small error in the forces can change them much.", "In our tests, two codes' Grüneisen parameters differed by up to 0.15 for lines above 170 cm⁻¹, and mostly by up to 0.4 for those from 90 to 150, and none under 90 was compared. For a line near 90 cm⁻¹ that pressure softens fast, they were −5.9 and −4.4.", "In our tests on 20 non-magnetic metals in r²SCAN, 1.5 times the k-points along each axis changed the highest line's Grüneisen parameter by 3% or less in 18, and by 10 and 14% in the other two.", "The k-points can move a metal's low modes far: in our tests a denser mesh raised one by half in one metal, and made a large imaginary one real in another.", "The vibrations are calculated without spin–orbit coupling, which can shift them with such heavy atoms."], "caution": "Some of these results are doubtful; see the notes after them.", "values": {"highest_mode_slope_cm-1_per_GPa": 11.3, "highest_mode_gruneisen_parameter": 1.14, "least_gruneisen_parameter_of_modes_from_50_cm-1": 0.89, "modes": [{"frequency_cm-1": 42, "symmetry": "E′", "allowed_in": "Raman and infrared", "gruneisen_parameter": null, "slope_cm-1_per_GPa": null, "kinetic_energy_and_motion": "Pb 51%, Ba 43%"}, {"frequency_cm-1": 46, "symmetry": "A2″", "allowed_in": "infrared", "gruneisen_parameter": null, "slope_cm-1_per_GPa": null, "kinetic_energy_and_motion": "Ba 51%, Pb 49%"}, {"frequency_cm-1": 52, "symmetry": "E″", "allowed_in": "Raman", "gruneisen_parameter": 1.2, "slope_cm-1_per_GPa": 2.1, "kinetic_energy_and_motion": "Ba 99%"}, {"frequency_cm-1": 66, "symmetry": "A2″", "allowed_in": "infrared", "gruneisen_parameter": 1.5, "slope_cm-1_per_GPa": 3.1, "kinetic_energy_and_motion": "Ba 67%, Pb 30%"}, {"frequency_cm-1": 72, "symmetry": "E′", "allowed_in": "Raman and infrared", "gruneisen_parameter": 0.9, "slope_cm-1_per_GPa": 2.2, "kinetic_energy_and_motion": "Ba 90%"}, {"frequency_cm-1": 74, "symmetry": "A1′", "allowed_in": "Raman", "gruneisen_parameter": 1.2, "slope_cm-1_per_GPa": 2.9, "kinetic_energy_and_motion": "Ba 100%"}, {"frequency_cm-1": 80, "symmetry": "A2″", "allowed_in": "infrared", "gruneisen_parameter": 1.5, "slope_cm-1_per_GPa": 3.9, "kinetic_energy_and_motion": "Ba 99%"}, {"frequency_cm-1": 89, "symmetry": "E″", "allowed_in": "Raman", "gruneisen_parameter": 1.1, "slope_cm-1_per_GPa": 3.1, "kinetic_energy_and_motion": "Ba 97%"}, {"frequency_cm-1": 90, "symmetry": "A1′", "allowed_in": "Raman", "gruneisen_parameter": 1.0, "slope_cm-1_per_GPa": 2.9, "kinetic_energy_and_motion": "Ba 100%"}, {"frequency_cm-1": 96, "symmetry": "E′", "allowed_in": "Raman and infrared", "gruneisen_parameter": 1.6, "slope_cm-1_per_GPa": 4.8, "kinetic_energy_and_motion": "Ba 72%, Pb 28%"}, {"frequency_cm-1": 131, "symmetry": "A2″", "allowed_in": "infrared", "gruneisen_parameter": 1.6, "slope_cm-1_per_GPa": 6.7, "kinetic_energy_and_motion": "Al 84%, Ba 16%"}, {"frequency_cm-1": 137, "symmetry": "E′", "allowed_in": "Raman and infrared", "gruneisen_parameter": 1.7, "slope_cm-1_per_GPa": 7.5, "kinetic_energy_and_motion": "Al 77%, Ba 23%"}, {"frequency_cm-1": 163, "symmetry": "A1′", "allowed_in": "Raman", "gruneisen_parameter": 2.5, "slope_cm-1_per_GPa": 13.1, "kinetic_energy_and_motion": "Al 100%"}, {"frequency_cm-1": 170, "symmetry": "E″", "allowed_in": "Raman", "gruneisen_parameter": 1.09, "slope_cm-1_per_GPa": 5.9, "kinetic_energy_and_motion": "Al 97%"}, {"frequency_cm-1": 181, "symmetry": "E′", "allowed_in": "Raman and infrared", "gruneisen_parameter": 1.46, "slope_cm-1_per_GPa": 8.4, "kinetic_energy_and_motion": "Al 95%"}, {"frequency_cm-1": 189, "symmetry": "A2′", "allowed_in": "neither Raman nor infrared", "gruneisen_parameter": 0.89, "slope_cm-1_per_GPa": 5.4, "kinetic_energy_and_motion": "Al 100%"}, {"frequency_cm-1": 253, "symmetry": "E″", "allowed_in": "Raman", "gruneisen_parameter": 1.08, "slope_cm-1_per_GPa": 8.7, "kinetic_energy_and_motion": "Al 99%"}, {"frequency_cm-1": 254, "symmetry": "E′", "allowed_in": "Raman and infrared", "gruneisen_parameter": 0.9, "slope_cm-1_per_GPa": 7.2, "kinetic_energy_and_motion": "Al 100%"}, {"frequency_cm-1": 296, "symmetry": "A2″", "allowed_in": "infrared", "gruneisen_parameter": 1.16, "slope_cm-1_per_GPa": 10.9, "kinetic_energy_and_motion": "Al 100%"}, {"frequency_cm-1": 313, "symmetry": "A1′", "allowed_in": "Raman", "gruneisen_parameter": 1.14, "slope_cm-1_per_GPa": 11.3, "kinetic_energy_and_motion": "Al 100%"}], "bulk_modulus_GPa": 31, "percent_change_of_axes_for_1_percent_of_volume": {"a": 0.35, "c": 0.3}}, "structure": {"cell": {"a": 6.076, "c": 11.281}, "sites": [["Ba", "1a", 0, 0, 0], ["Ba", "2h", "1/3", "2/3", 0.3286], ["Ba", "2i", "2/3", "1/3", 0.2025], ["Al", "2g", 0, 0, 0.3258], ["Al", "3k", 0.8221, 0.1779, 0.5], ["Pb", "1c", "1/3", "2/3", 0]], "relaxed_in": "r²SCAN", "starting_structure": "a calculated one from the Materials Project"}, "ground_state": {"method": "r²SCAN", "program": "dft", "energy_above_hull_meV_per_atom": 0, "magnetic_order": "none"}, "notes_on_the_results": {"notes": ["If it's really a metal, free electrons largely hide the infrared lines.", "A separate calculation of its harmonic spectrum, by frozen waves, found no imaginary mode at its own wavevectors."]}, "run_times": {"this_property": ["r²SCAN relaxation in a fixed cell, 5 runs (11 atoms, 320 k-points): from 15 s (2 steps) to 47 s (4 steps) on 16 vCPUs (Intel Xeon), summing to 2.4 min.", "r²SCAN DFPT Γ-point phonons with their ground state, 3 runs (11 atoms, 320 k-points): 23 to 27 min each on 16 vCPUs (Intel Xeon), summing to 77 min.", "Together these used 21 vCPU-hours."]}}